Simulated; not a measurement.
{"formula": "Ni3Pb2Se2", "space_group": "R-3m", "property": "orbital make-up of the electronic states", "method": {"name": "r²SCAN, with Löwdin's projections of the states", "program": "our DFT code", "known_error": "In our tests on 61 crystals, our DFT code and VASP agreed within 0.05 eV on a centre and 1 point on a share nine times in ten, but another choice of orbitals often changes a share by 10 to 60% of itself, and typically moves a centre by 0.1 eV, or by 0.3 for an early metal's d and 0.7 for a metal's p."}, "notes": ["Our DFT code projects the states on free atoms' orbitals, made orthogonal by Löwdin's method, and our own script averages over energy, so counts and shares are approximate.", "A shell's centre is the mean energy of the middle 80% of its filled states, over all its element's atoms, and its marks are the means around their 10% and 90% points. Its count includes its share of the bonds, so a formally empty shell has one too.", "Energies are from the Fermi level, and states are counted down to −12 eV, or −17 for Pb 6s, Pb 6p and Se 4p. A shell may have gaps between its marks, so its centre is a mean and needn't be a level. Weight in a distant band can pull a mark far out, and the centre too.", "Densities of states are of both spins, and are converged to about 5%, except beside narrow peaks and in dips. Those at the Fermi level are averaged over about 0.1 eV, so beside a steep edge they take in its tail.", "The rest of the states lies in shells that aren't named, such as most elements' outer s, or in no orbital, as between the atoms. Most metals' empty p shells aren't projected on, so their neighbours' counts and shares take in part of that weight.", "These states are calculated without spin–orbit coupling, which would split Pb 6p and Se 4p."], "caution": "The crystal's structure or ground state is in some doubt; see the notes after the results.", "values": {"filled_shells": {"Ni 3d": {"electrons_per_atom": 8.9, "centre_eV": -1.67, "lower_mark_eV": -3.4, "upper_mark_eV": -0.6}, "Pb 6s": {"electrons_per_atom": 1.9, "centre_eV": -8.54, "lower_mark_eV": -9.7, "upper_mark_eV": -2.9}, "Pb 6p": {"electrons_per_atom": 2.2, "centre_eV": -3.43, "lower_mark_eV": null, "upper_mark_eV": -1.3}, "Se 4p": {"electrons_per_atom": 4.5, "centre_eV": -4.15, "lower_mark_eV": -6.3, "upper_mark_eV": -1.3}}, "states_at_the_fermi_level_per_eV_per_atom": 0.48, "mean_states_per_eV_per_atom_in_ranges_from_the_fermi_level": {"−1.5 to 0 eV": 1.45, "−0.3 to 0 eV": 0.72, "0 to 0.3 eV": 0.3, "0 to 1.5 eV": 0.32}, "shares_at_the_fermi_level_percent": {"Ni 3d": 66, "Se 4p": 14, "Pb 6p": 10, "Pb 6s": 4, "the rest": 6}, "states_at_the_fermi_level_per_eV_per_atom_of_its_element": {"Ni 3d": 0.74, "Pb 6s": 0.075, "Pb 6p": 0.16, "Se 4p": 0.24}}, "structure": {"cell": {"a": 5.657, "c": 14.326}, "sites": [["Ni", "9d", 0.5, 0, 0.5], ["Pb", "3a", 0, 0, 0], ["Pb", "3b", 0, 0, 0.5], ["Se", "6c", 0, 0, 0.2782]], "relaxed_in": "r²SCAN", "starting_structure": "a measured one from the Crystallography Open Database"}, "ground_state": {"method": "r²SCAN", "program": "our DFT code", "energy_above_hull_meV_per_atom": 115, "magnetic_order": "ferromagnetic", "kind_of_order_is_decided_in_this_method": false}, "notes_on_the_results": {"notes": ["Part of Pb 6p lies far down, among the s bands, which pull its lower mark down to −8.0 eV, so that isn't given as a value.", "Within 1.5 eV of the Fermi level the density of states, per eV and atom and averaged over about 0.1 eV, is highest (2.91) at −1.30 eV. It stays above half of that from −1.68 to −0.88 eV, which reaches beyond those 1.5 eV. Within 1.5 eV of the Fermi level it is lowest (0.22) at +0.40 eV.", "The remaining notes are on the crystal's structure and ground state.", "The magnetic order is undecided, since the lowest states are too close to rank with confidence. DFT often gives a metal weak moments that the real one lacks, so this one's may not be real.", "The moments vanish in a run with spin–orbit coupling, so the magnetic order that is given may exist only without it."]}, "run_times": {"this_property": ["Our DFT code, r²SCAN single point with density of states (7 atoms, 8×8×8 k-mesh, 14×14×14 k-mesh for the density of states, spin-polarised): 39 s on 16 vCPUs (AMD EPYC)."]}}